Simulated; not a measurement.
{"title": "On CoCl₂(10-14), one Co atom takes 2 NMe₃", "sort": "ligand addition", "process": "A model of a step in thermal atomic layer etching. Materials and reagents are varied systematically, so this pair needn't be a known or workable etch.", "surface": "CoCl₂(10-14). The reacting atom is one of the top Co atoms, chosen for its low coordination. It starts with 5 Cl as neighbours, of which no Cl is terminal.", "notation": "Each energy is that of its equation's right side less the left, so it's negative where energy is released. What isn't in square brackets is a gas. NMe₃ is trimethylamine.", "series": [{"series": "On chlorides, heavier halides and chlorinated surfaces, a metal atom takes 2 NMe₃", "what_changes": "the surface", "here": "CoCl₂(10-14)"}, {"series": "On the (10-14) face of a dichloride of the CdCl₂ type, a metal atom takes 2 NMe₃", "what_changes": "the compound", "here": "CoCl₂"}, {"series": "On CoCl₂(10-14), one Co atom takes 2 of a neutral base", "what_changes": "the ligand", "here": "NMe₃"}, {"series": "On CoCl₂(10-14), one Co atom takes one NMe₃ after another", "what_changes": "their number", "here": 2}], "method": {"slab": "The slab was cut from the crystal, at r²SCAN+rVV10's lattice, as a stoichiometric and nonpolar one whose ending the learned potential PET-MAD chose. Both its sides were relaxed in r²SCAN+rVV10 before its lowest atoms were held. Its ions start in high spin, all parallel. The searches for lower electronic states keep that order, and no Hubbard U is used. For this record DFT relaxed all but the 18 held atoms of the slab's 72 (Co₂₄Cl₄₈), in a periodic cell of 12.70 by 12.70 Å at 67° (1.49 nm²) that is 27.5 Å high.", "dft": "Plane-wave PAW DFT in our DFT code, with a cutoff of 570 eV (around which the plane waves fade out), the Γ point alone, Gaussian smearing of 0.02 eV and a dipole correction. Each gas is one molecule in a box, at the same cutoff. Structures were converged on r²SCAN+rVV10's own forces, to 0.03 eV/Å unless a doubt says otherwise, by our optimiser, in which a learned potential only chooses the next point. Each energy is then a single point with a search for lower electronic states, magnetic ones included. The values in HSE06-D3(BJ), rev-vdW-DF2, RPBE and ωB97M-V are such single points on r²SCAN+rVV10's structures, and not those methods' own minima or saddles. RPBE has no dispersion term, so can put a state that dispersion binds, as it does a large adsorbed molecule, far too high.", "search": "Each changed surface was searched with the potential PET-MAD-S 1.6, learned from r²SCAN without spin, with D3(BJ) added, in 144 to 576 relaxations from random starts, short hot dynamics, ligands placed anew and hops of anions. That potential was shown Mg in place of Co, and Zn for the reacting atom. The lowest forms were then annealed and ranked again by a second learned potential, for further starts. Only forms in which every ligand is whole and bonded to the reacting atom, and no other metal atom has moved by over 1.6 Å, were counted. Those counts include a deeper search, from new starts and with more moves of anions, for the surface with 2 NMe₃ on its Co atom and the surface without its Co atom and 2 Cl. The vacancy was also searched without the limit on moves, which gained 0.1 eV at most. Molecules' shapes and spins were searched with the learned potential OrbMol-v2. DFT relaxed the lowest one or few of each, and its own lowest is given. A lower form may exist.", "crystal": "The bulk crystal is CoCl₂ in the space group R-3m, relaxed in r²SCAN+rVV10, with a 7×7×7 mesh of k-points. It starts as a ferromagnet, and its largest moment in μB ends at 2.7 in HSE06-D3(BJ), 2.5 in RPBE, 2.5 in rev-vdW-DF2, 2.6 in r²SCAN+rVV10 and 2.7 in ωB97M-V."}, "known_errors": ["This sort of step hasn't been checked against measurements on surfaces.", "A search with twice the effort and another seed led DFT to a form of one of the changed surfaces over 0.1 eV lower in 11 of 46 repeated cases (by up to 1.33 eV). Those repeats were made without any deeper search. On halides, slabs with 1.5 to 2.1 times the atoms changed 12 cases' energies by 0.076 eV on average (2.1% of their mean size), and by at most 0.22. VASP, on the same structures and where it found the same total moments, changed 26 cases' energies by 0.035 eV on average (1.3% of their mean size), and by at most 0.18. A finer k-mesh changed 24 cases' energies by 0.007 eV on average (0.2% of their mean size), and by at most 0.08.", "With two or more ligands on the atom, one search alone can miss a far lower form. ", "Molecules and crystals passed our check of the changes between like cases, against measured or tabulated enthalpies, which include the vibrations that these energies lack. r²SCAN+rVV10's mean errors, with their shares of the enthalpies' mean size, were 0.17 eV (5%) for 19 sublimations of halides, 0.10 eV (9%) for 13 gaseous dimers and adducts, 0.31 eV (33%) for 9 gas reactions that each exchange two to four F for Cl (half of it from InF₃ alone) and 0.33 eV (35%) for 4 reactions that form gaseous acetylacetonates. In the first two groups its values mostly lie above the enthalpies. On r²SCAN+rVV10's structures the four shares were 4, 8, 50 and 52% in HSE06-D3(BJ); 11, 10, 39 and 46% in rev-vdW-DF2; 43, 42, 41 and 53% in RPBE; 4, 5, 35 and 24% in ωB97M-V.", "Energies are electronic ones, extrapolated to no smearing, with no zero-point, thermal or entropy terms and no spin–orbit coupling. They hold for this slab and coverage, and the slab's size wasn't varied for this case.", "These are differences between minima. No barrier was calculated, nor any decomposition of the ligands, and each gas is the one written molecule, though some would condense or form larger ones."], "values": [{"quantity": "energy to take up the last ligand", "definition": "[the surface with 1 NMe₃ on its Co atom] + NMe₃ → [the surface with 2 NMe₃ on its Co atom]", "eV": {"r²SCAN+rVV10": -0.36, "HSE06-D3(BJ)": -0.24, "rev-vdW-DF2": -0.41, "RPBE": 0.55, "ωB97M-V": -0.3}, "agreement": "The 4 methods with dispersion agree on the sign, and span 0.17 eV, or 47% of r²SCAN+rVV10's value. RPBE, without dispersion, has the opposite sign to r²SCAN+rVV10."}, {"quantity": "energy for the atom to leave with its ligands", "definition": "[the surface with 2 NMe₃ on its Co atom] → [the surface without its Co atom and 2 Cl] + CoCl₂(NMe₃)₂", "eV": {"r²SCAN+rVV10": 1.62, "HSE06-D3(BJ)": 1.75, "rev-vdW-DF2": 1.17, "RPBE": -0.89, "ωB97M-V": 1.94}, "agreement": "The 4 methods with dispersion agree on the sign, and span 0.77 eV, or 48% of r²SCAN+rVV10's value. RPBE, without dispersion, has the opposite sign to r²SCAN+rVV10."}, {"quantity": "energy for the atom to leave as its plain halide", "definition": "[the starting surface] → [the surface without its Co atom and 2 Cl] + CoCl₂", "eV": {"r²SCAN+rVV10": 2.85, "HSE06-D3(BJ)": 3.03, "rev-vdW-DF2": 2.12, "RPBE": 0.88, "ωB97M-V": 3.11}, "agreement": "The 4 methods with dispersion agree on the sign, and span 0.99 eV, or 35% of r²SCAN+rVV10's value. RPBE, without dispersion, has the same sign as r²SCAN+rVV10."}, {"quantity": "energy of the whole removal from this site", "definition": "[the starting surface] + 2 NMe₃ → [the surface without its Co atom and 2 Cl] + CoCl₂(NMe₃)₂", "eV": {"r²SCAN+rVV10": 0.09, "HSE06-D3(BJ)": 0.41, "rev-vdW-DF2": -0.28, "RPBE": -0.54, "ωB97M-V": 0.4}, "agreement": "The 4 methods with dispersion disagree on the sign, and span 0.69 eV. RPBE, without dispersion, has the opposite sign to r²SCAN+rVV10."}, {"quantity": "energy of the whole removal from the bulk crystal", "definition": "[one Co atom's share of the bulk crystal] + 2 NMe₃ → CoCl₂(NMe₃)₂", "eV": {"r²SCAN+rVV10": -0.46, "HSE06-D3(BJ)": -0.26, "rev-vdW-DF2": -0.51, "RPBE": -0.65, "ωB97M-V": -0.33}, "agreement": "The 4 methods with dispersion agree on the sign, and span 0.25 eV, or 54% of r²SCAN+rVV10's value. RPBE, without dispersion, has the same sign as r²SCAN+rVV10."}], "notes": ["With 2 NMe₃, a form with a ligand on a neighbouring atom may lie lower.", "With 2 NMe₃, 2 of the surface's own Cl have gone to new sites, and that state's energy includes this, on which the methods can differ much.", "HSE06-D3(BJ)'s values are less sure, since the program warned of the starting surface, the surface with 1 NMe₃ on its Co atom, the surface with 2 NMe₃ on its Co atom and the surface without its Co atom and 2 Cl (dispersion reference change).", "D3's coefficients for Co switch near these structures, by a step of about 0.05 eV for each such atom, so HSE06-D3(BJ)'s values, and any that build on them, are less sure."], "states": {"about": "All of these are r²SCAN+rVV10's, unless a key names another method. An atom's number is its place in the cell, and a bonded neighbour is any atom within about 1.3 times the sum of the covalent radii. Atoms' moments are Hirshfeld's. A slab's gap and edges are those of the whole thin slab at its k-points, surface states and underside included, so they aren't the material's own. Where a molecule has no bound empty level, its LUMO is a state of its box. The dipole is the whole cell's, and is positive where its positive end is on top. Numbers differ from state to state. Positions are those of the reacting atom, its ligands and their bonded neighbours, or of the atoms around a vacancy, with the vacuum along +z.", "each": [{"state": "the starting surface", "formula": "Co₂₄Cl₄₈", "bonded_neighbours_Å": {"Co15": "Cl63 2.32, Cl62 2.32, Cl44 2.35, Cl60 2.49, Cl45 2.49"}, "bonds_that_tie_it_to_the_surface_Å": {"Co15": [2.32, 2.32, 2.35, 2.49, 2.49]}, "bader_charges_e": {"Co15": 1.21}, "moments_muB": {"cell": 72.0, "Co15": 2.64, "sizes on the other Co": "2.62 to 2.64"}, "gap_eV": {"r²SCAN+rVV10": 1.56, "HSE06-D3(BJ)": 3.9}, "band_edges_from_the_vacuum_eV": {"r²SCAN+rVV10": {"highest_filled": -6.66, "lowest_empty": -5.1}, "HSE06-D3(BJ)": {"highest_filled": -7.62, "lowest_empty": -3.72}}, "dipole_e_Å": 0.01, "positions_Å": "Co15 14.56 9.95 13.64; Cl44 14.70 9.74 11.30; Cl45 14.06 7.51 13.74; Cl60 17.00 9.46 13.74; Cl62 15.25 12.11 14.14; Cl63 12.31 10.15 14.15"}, {"state": "the surface with 1 NMe₃ on its Co atom", "formula": "Co₂₄C₃H₉NCl₄₈", "other_starts_relaxed_by_dft_lie_higher_by_eV": [0.0], "bonded_neighbours_Å": {"Co15": "N73 2.19, Cl63 2.39, Cl62 2.39, Cl60 2.52, Cl45 2.52, Cl44 2.59"}, "bonds_that_tie_it_to_the_surface_Å": {"Co15": [2.39, 2.39, 2.52, 2.52, 2.59]}, "ligands'_bonds_to_metal_atoms_Å": ["NMe₃: N73–Co15 2.19"], "rise_from_its_starting_place_Å": 0.48, "bader_charges_e": {"Co15": 1.23, "N73": -1.05, "sum over the ligands": 0.13}, "moments_muB": {"cell": 72.0, "Co15": 2.64, "sizes on the other Co": "2.62 to 2.64"}, "gap_eV": {"r²SCAN+rVV10": 1.46, "HSE06-D3(BJ)": 3.89}, "dipole_e_Å": 0.71}, {"state": "the surface with 2 NMe₃ on its Co atom", "formula": "Co₂₄C₆H₁₈N₂Cl₄₈", "other_starts_relaxed_by_dft_lie_higher_by_eV": [0.0, 0.36], "bonded_neighbours_Å": {"Co15": "N73 2.08, N86 2.08, Cl45 2.32, Cl60 2.32"}, "bonds_that_tie_it_to_the_surface_Å": {"Co15": [2.32, 2.32]}, "ligands'_bonds_to_metal_atoms_Å": ["NMe₃: N73–Co15 2.08", "NMe₃: N86–Co15 2.08"], "rise_from_its_starting_place_Å": 1.35, "bader_charges_e": {"Co15": 1.2, "N73": -1.06, "N86": -1.07, "sum over the ligands": 0.3}, "moments_muB": {"cell": 72.0, "Co15": 2.63, "sizes on the other Co": "2.61 to 2.64"}, "gap_eV": {"r²SCAN+rVV10": 1.35, "HSE06-D3(BJ)": 3.8}, "band_edges_from_the_vacuum_eV": {"r²SCAN+rVV10": {"highest_filled": -5.94, "lowest_empty": -4.59}, "HSE06-D3(BJ)": {"highest_filled": -7.1, "lowest_empty": -3.3}}, "dipole_e_Å": 0.5, "positions_Å": "Co15 15.08 9.16 14.98; Cl45 14.04 7.46 13.80; Cl60 17.05 9.46 13.80; N73 13.93 10.89 14.84; C74 14.67 11.95 14.10; C75 13.58 11.42 16.18; C76 12.67 10.63 14.10; H77 15.53 12.26 14.70; H78 14.01 12.82 13.98; H79 14.97 11.59 13.12; H80 12.98 12.33 16.06; H81 13.00 10.68 16.71; H82 14.49 11.66 16.72; H83 12.89 10.22 13.12; H84 12.05 9.96 14.69; H85 12.13 11.58 13.97; N86 15.70 8.22 16.73; C87 15.18 6.83 16.80; C88 15.21 8.96 17.91; C89 17.18 8.15 16.80; H90 15.52 6.37 17.73; H91 14.09 6.84 16.77; H92 15.57 6.26 15.96; H93 15.54 8.46 18.83; H94 15.62 9.97 17.90; H95 14.12 8.99 17.90; H96 17.47 7.65 17.73; H97 17.60 9.15 16.77; H98 17.55 7.57 15.95"}, {"state": "NMe₃", "formula": "C₃H₉N", "bader_charges_e": {"N1": -1.03}}, {"state": "the surface without its Co atom and 2 Cl", "formula": "Co₂₃Cl₄₆", "other_starts_relaxed_by_dft_lie_higher_by_eV": [0.93], "bonded_neighbours_Å": {"Cl43": "Co7 2.34, Co23 2.34", "Cl59": "Co10 2.22, Co23 2.44", "Cl60": "Co16 2.22, Co7 2.44", "Co23": "Cl43 2.34, Cl53 2.43, Cl59 2.44, Cl56 2.50, Cl50 2.50, Cl48 2.52", "Co7": "Cl43 2.34, Cl53 2.43, Cl60 2.44, Cl45 2.50, Cl32 2.51, Cl30 2.52", "Co10": "Cl59 2.22, Cl58 2.27, Cl57 2.29, Cl56 2.29", "Co16": "Cl60 2.22, Cl61 2.27, Cl47 2.29, Cl45 2.29"}, "moments_muB": {"cell": 69.0, "sizes on the other Co": "2.60 to 2.64"}, "gap_eV": {"r²SCAN+rVV10": 1.39, "HSE06-D3(BJ)": 3.7}, "dipole_e_Å": 0.09, "positions_Å": "Co7 14.15 7.48 11.44; Co10 18.08 11.65 13.58; Co16 11.62 7.37 13.58; Co23 16.99 9.37 11.44; Cl43 14.69 9.75 11.33; Cl59 17.01 9.72 13.85; Cl60 13.81 7.60 13.85"}, {"state": "CoCl₂(NMe₃)₂", "formula": "CoC₆H₁₈N₂Cl₂", "other_starts_relaxed_by_dft_lie_higher_by_eV": [0.0, 0.0], "bonded_neighbours_Å": {"Co1": "N17 2.08, N4 2.08, Cl2 2.21, Cl3 2.21"}, "bader_charges_e": {"Co1": 1.16, "Cl2": -0.7, "Cl3": -0.69, "N4": -1.06, "N17": -1.06}, "moments_muB": {"molecule": 3.0, "Co1": 2.56, "Cl2": 0.12, "Cl3": 0.12}, "homo_lumo_gap_eV": {"r²SCAN+rVV10": 2.12, "HSE06-D3(BJ)": 4.64}, "positions_Å": "Co1 8.01 10.03 9.54; Cl2 6.04 9.49 8.69; Cl3 8.44 10.70 11.60; N4 9.08 8.25 9.40; C5 8.39 7.34 10.33; C6 10.48 8.42 9.82; C7 9.03 7.69 8.04; H8 8.88 6.36 10.34; H9 8.42 7.78 11.33; H10 7.35 7.23 10.02; H11 10.99 7.45 9.84; H12 11.00 9.07 9.11; H13 10.50 8.87 10.81; H14 9.50 6.70 8.02; H15 9.55 8.35 7.35; H16 7.99 7.60 7.73; N17 8.59 11.66 8.39; C18 8.48 11.38 6.95; C19 7.63 12.72 8.76; C20 9.95 12.11 8.71; H21 7.47 11.02 6.73; H22 9.20 10.62 6.67; H23 8.68 12.29 6.36; H24 6.62 12.38 8.53; H25 7.84 13.64 8.20; H26 7.71 12.91 9.83; H27 10.03 12.27 9.78; H28 10.19 13.03 8.18; H29 10.66 11.34 8.41"}, {"state": "CoCl₂", "formula": "CoCl₂", "bonded_neighbours_Å": {"Co1": "Cl2 2.06, Cl3 2.06"}, "bader_charges_e": {"Co1": 1.06, "Cl3": -0.53}, "moments_muB": {"molecule": 3.0, "Co1": 2.58, "Cl2": 0.21, "Cl3": 0.21}}]}, "run_times": ["r²SCAN+rVV10 relaxation in our DFT code, with the learned potential PET-MAD choosing the steps, 10 runs (69 to 98 atoms): 333 to 1,585 s each on 16 vCPUs (AMD EPYC, Intel Xeon).", "r²SCAN+rVV10 single point in our DFT code, with a search for lower electronic states, 10 runs (69 to 98 atoms): 234 to 1,243 s each on 16 vCPUs (AMD EPYC, Intel Xeon, Intel Xeon Platinum 8488C).", "search for low forms with the learned potential PET-MAD and D3(BJ), 7 runs (69 to 98 atoms): 639 to 2,441 s each on 16 vCPUs (AMD EPYC, Intel Xeon).", "search for low forms with the learned potential PET-MAD and D3(BJ) (72 atoms): 906 s on 32 vCPUs (Intel Xeon).", "rev-vdW-DF2 single point in our DFT code, with a search for lower electronic states, 5 runs (69 to 98 atoms): 100 to 595 s each on 16 vCPUs (AMD EPYC, Intel Xeon).", "RPBE single point in our DFT code, with a search for lower electronic states, 5 runs (69 to 98 atoms): 73 to 368 s each on 16 vCPUs (AMD EPYC).", "HSE06-D3(BJ) single point in our DFT code, with a search for lower electronic states, 2 runs (69 to 72 atoms): 38 to 58 s each on one H100.", "ωB97M-V single point in our DFT code, with a search for lower electronic states, 3 runs (69 to 72 atoms): 124 to 126 s each on one H200.", "anneals by molecular dynamics, and relaxations with a learned potential, and not DFT, 4 runs (69 to 98 atoms): 78 to 147 s each on one shared H100.", "HSE06-D3(BJ) single point in our DFT code, with a search for lower electronic states, 2 runs (85 to 98 atoms): 1,643 to 2,226 s each on 16 vCPUs (AMD EPYC 9R45, Intel Xeon).", "a run of our DFT code that needed more memory, 3 runs (29 to 98 atoms): 756 to 3,942 s each on 16 vCPUs (Intel Xeon).", "ωB97M-V single point in our DFT code, with a search for lower electronic states, 2 runs (85 to 98 atoms): 153 to 160 s each on one H100.", "search for a molecule's low forms with the learned potential OrbMol-v2, 3 runs (3 to 29 atoms): 11 to 158 s each on 8 vCPUs (AMD EPYC).", "r²SCAN+rVV10 relaxation of a molecule in our DFT code, with the learned potential OrbMol-v2 choosing the steps, 5 runs (3 to 29 atoms): 27 to 1,061 s each on 16 vCPUs (AMD EPYC, Intel Xeon).", "r²SCAN+rVV10 single point of a molecule in our DFT code, with a search for lower electronic states, 2 runs (3 to 13 atoms): 40 to 79 s each on 8 vCPUs (AMD EPYC).", "rev-vdW-DF2 single point of a molecule in our DFT code, with a search for lower electronic states, 2 runs (3 to 13 atoms): 22 to 40 s each on 8 vCPUs (AMD EPYC).", "RPBE single point of a molecule in our DFT code, with a search for lower electronic states, 2 runs (3 to 13 atoms): 11 to 25 s each on 8 vCPUs (AMD EPYC).", "HSE06-D3(BJ) single point of a molecule in our DFT code, with a search for lower electronic states (13 atoms): 30 s on 8 vCPUs (AMD EPYC).", "ωB97M-V single point of a molecule in our DFT code, with a search for lower electronic states (13 atoms): 89 s on 8 vCPUs (AMD EPYC).", "r²SCAN+rVV10 single point of a molecule in our DFT code, with a search for lower electronic states, 3 runs (29 atoms): 107 to 131 s each on 16 vCPUs (AMD EPYC, Intel Xeon).", "rev-vdW-DF2 single point of a molecule in our DFT code, with a search for lower electronic states (29 atoms): 63 s on 16 vCPUs (Intel Xeon).", "RPBE single point of a molecule in our DFT code, with a search for lower electronic states (29 atoms): 66 s on 16 vCPUs (Intel Xeon).", "HSE06-D3(BJ) single point of a molecule in our DFT code, with a search for lower electronic states (29 atoms): 131 s on 16 vCPUs (Intel Xeon).", "ωB97M-V single point of a molecule in our DFT code, with a search for lower electronic states (29 atoms): 464 s on 32 vCPUs (Intel Xeon).", "HSE06-D3(BJ) single point of a molecule in our DFT code, with a search for lower electronic states (3 atoms): 17 s on one H200.", "ωB97M-V single point of a molecule in our DFT code, with a search for lower electronic states (3 atoms): 27 s on one H200.", "HSE06-D3(BJ) single point in our DFT code, with a search for lower electronic states (69 atoms): 52 s on one H200.", "r²SCAN+rVV10 single point of the bulk crystal in our DFT code, with a search for lower electronic states (3 atoms): 8 s on 16 vCPUs (AMD EPYC).", "rev-vdW-DF2 single point of the bulk crystal in our DFT code, with a search for lower electronic states (3 atoms): 6 s on 16 vCPUs (AMD EPYC).", "RPBE single point of the bulk crystal in our DFT code, with a search for lower electronic states (3 atoms): 6 s on 16 vCPUs (AMD EPYC).", "HSE06-D3(BJ) single point of the bulk crystal in our DFT code, with a search for lower electronic states (3 atoms): 100 s on 16 vCPUs (AMD EPYC).", "ωB97M-V single point of the bulk crystal in our DFT code, with a search for lower electronic states (3 atoms): 30 s on one H200."]}